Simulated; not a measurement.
{"title": "Selective deposition: binding and first reactions of nPrCOOH [butanoic acid] on amorphous SiO₂ with 4.1 OH per nm²", "notation": "A star marks what is bound to the surface.", "series": [{"series": "Selective deposition: nPrCOOH [butanoic acid] on each surface", "what_changes": "the surface"}, {"series": "Selective deposition: each inhibitor on amorphous SiO₂ with 4.1 OH per nm²", "what_changes": "the inhibitor"}], "method": {"slab": "The slab was cut from a glass that the learned potential PET-MAD-S 1.6 quenched from the melt, and that r²SCAN+rVV10 relaxed to zero stress. Its lower part is held, and the cut bonds there are capped with H or OH. That potential chose which silanols to condense, and annealed the top, and r²SCAN+rVV10 then chose among several forms. For this record DFT relaxed all but the 34 held atoms of the slab's 101 (Si₂₉H₁₂O₆₀), in a periodic cell of 12.05 by 12.04 Å at 91° (1.45 nm²) that is 30 Å high.", "dft": "Plane-wave PAW DFT, with a cutoff of 540 eV (around which the plane waves fade out), the Γ point alone, Gaussian smearing of 0.01 eV and a dipole correction. Each gas is one molecule in a box, at the same cutoff. Structures were converged on r²SCAN+rVV10's own forces, to 0.03 eV/Å unless a doubt says otherwise, by our optimiser, in which a learned potential only chooses the next point. Each energy is then a single point with a search for lower electronic states, magnetic ones included. The values in HSE06-D3(BJ), optB88-vdW, rev-vdW-DF2 and ωB97M-V are such single points on r²SCAN+rVV10's structures, and not those methods' own minima or saddles.", "search_for_poses": "Poses of the whole molecule were proposed by the learned potential PET-MAD-S 1.6.0 and another learned potential, from 240 starts and by brief heating. DFT relaxed 6 of the lowest. The bound state is the lowest that stayed whole, of those and of the reactions' own starts, and a lower one may exist.", "search_for_reactions": "The sorts of reaction were chosen by rule, from the molecule's groups and the face's sites. Each was searched with the potential PET-MAD (PET-MAD-S 1.6, learned from r²SCAN without spin), with D3(BJ) added, from many docked starts at a few sites of each kind and from the lowest poses, by climbing from half-made bonds and by driving them. A second search with a learned potential proposed further paths. DFT followed the likeliest paths of the likeliest sorts, going by their tops and by how firmly their products are held. A product is its own path's, and a lower one may lie at another site. A saddle has a negative curvature in DFT, and was followed down on both sides. No barrier was searched for between the gas, the bound state and a path's own start. A lower path, or another reaction altogether, may exist.", "warnings": "The optimiser's points go through the program's interface for dynamics, which can warn of a trajectory's energy whenever the search jumps to an unrelated structure. A real change of electronic state at a given structure shows against its single point, and is then listed as a doubt.", "states": "All of these are r²SCAN+rVV10's, unless a key names another method. An atom's number is its place in the cell, and a bonded neighbour is any atom within about 1.3 times the sum of the covalent radii, which at a saddle can be a mere contact. Energies count from the surface before the step, with any arriving gas far away. An imaginary wavenumber is from DFT's curvature along a direction that the optimiser's model gave, so its size is a lower limit. A slab's gap and edges are those of the whole thin slab at its k-points, surface states and underside included, so they aren't the material's own. Where a molecule has no bound empty level, its LUMO is a state of its box. The dipole is the whole cell's, and is positive where its positive end is on top. Lists of vibrations hold the other atoms still, and so can give a smaller imaginary one. Positions are those of the molecule and the atoms that hold it, with the vacuum along +z."}, "known_errors": ["This method's transition states missed our check against measurements: r²SCAN+rVV10 put 18 of 19, mostly of small molecules on silicon and metals, lower against the gas than experiments do, and was off by 0.38 eV on average (76% of their mean size, or 3.7 decades in a rate at 250 °C), and rev-vdW-DF2 by 0.30 eV (59%). A second check judged r²SCAN+rVV10's mean errors by pass marks that we fixed beforehand. Its measurements are mostly of small molecules, and its desorptions mostly of weakly bound ones, near 200 K. The 55 free-energy barriers to desorption from metals were 22% off, mostly too high, which passes, but is no better than guessing one value for all (rev-vdW-DF2 was 30% off, mostly too low, and misses). Without Au and Ag r²SCAN+rVV10's error is 32%, which would miss. The 31 on bare oxides and graphite were 18% off, which passes (rev-vdW-DF2 was 29% off, and misses). The 20 prefactors of desorption were 1.5 decades off, mostly too high, which only just passes, but is no better than guessing one value for all. The 16 free-energy barriers to a first reaction on metals were 26% off, mostly too low, which misses (rev-vdW-DF2 was 26% off, mostly too low, and misses). The 14 free-energy barriers to a layer's decomposition on metals were 51% off, mostly too high, which misses, and is no better than guessing one value for all (rev-vdW-DF2 was 50% off, and misses). The worst was four times too high, in a perfect layer that left its fragments no free site, and 3 more layers gave no value. The 10 chances that a precursor reacts at a collision were 4.2 decades off, too high in 8, which misses, and is no better than guessing one value for all (rev-vdW-DF2 was 4.0 decades off, too high in 8, and misses). About half of those references are our estimates from the dose that saturates a face, whereas the calculation is for its best site. The 12 chances that H₂ or CH₄ reacts at a collision with a metal were 1.6 decades off, too high in 12, which passes (rev-vdW-DF2 was 1.0 decades off, too high in 10, and passes). The 43 full layers' densities were 27% off, which misses. On metals the outcome was right for 42 of 43 molecules that react on heating, and 18 of 27 that leave whole, which misses. Another 5 of its slowest cases hadn't ended. No rate was checked for a precursor of Mo, Ru or Hf, on a native oxide, or for any precursor on a layer.", "In r²SCAN+rVV10, 39 bound states moved by 0.02 eV on average (1% of the binding), and by 0.2 eV at most. The tops of 34 fastest reactions moved by 0.11 eV (11% of the barrier): four were lower by 0.1 to 0.5 eV, and three were higher, the worst by 0.8 and 1.2 eV. Once a slower reaction's top fell by 0.5 eV, which made it the fastest. Both searches share their potentials and their rules for sites, so they can miss the same path.", "Outside the rates, energies are electronic ones, extrapolated to no smearing, with no zero-point, thermal or entropy terms and no spin–orbit coupling. They hold for this slab and coverage, and the slab's size wasn't varied for this case.", "The face is one ideal slab, without steps, defects or impurities other than any that its description names, and it carries one such molecule in each cell.", "These are calculated steps on ideal slabs, and no forecast of whether or where a film grows, even where the methods agree. A rule that we built on such steps called 22 of 50 published cases of selective deposition rightly (44%), where always saying “no selectivity” gets 25.", "The SiO₂ slab isn't in its lowest form. The values here count from the slab as it was prepared, unless they say otherwise."], "doubts": ["This is one patch of 1.5 nm² of one glass, whose sites differ from each other and from other patches'. It has strained small rings, and hollows about 5 Å deep."], "binding": {"value": {"quantity": "adsorption energy, which is negative where it binds. With its sign turned it's the barrier to desorption, if none lies in the way of adsorption", "eV": {"r²SCAN+rVV10": -1.33, "HSE06-D3(BJ)": -1.36, "optB88-vdW": -1.48, "rev-vdW-DF2": -1.25, "ωB97M-V": -1.31}, "agreement": "The slab's 5 methods with dispersion agree on the sign, and span 0.23 eV, or 17% of r²SCAN+rVV10's value."}, "relaxed_poses_above_the_lowest_in_r²SCAN+rVV10_eV": "0.00, 0.08, 0.08, 0.21, 0.30, 0.55. These are the relaxations' own energies, before any search for a lower magnetic state.", "held_by": "2 hydrogen bonds between its O and the face's H and 1 hydrogen bond between its H and the face's O", "shortest_distances_Å": {"its O to the face's H": 1.76, "its H to the face's O": 1.81}, "states": {"the surface alone": {"bonded_neighbours_Å": {"O92": "H93 0.96, Si71 1.62", "H101": "O100 0.96"}, "bader_charges_e": {"O92": -1.44, "H101": 0.62}, "gap_eV": {"r²SCAN+rVV10": 6.22, "HSE06-D3(BJ)": 7.34}, "band_edges_from_the_vacuum_eV": {"r²SCAN+rVV10": {"highest_filled": -8.15, "lowest_empty": -1.93}, "HSE06-D3(BJ)": {"highest_filled": -9.09, "lowest_empty": -1.75}}, "dipole_e_Å": -0.49}, "the free molecule": {"bonded_neighbours_Å": {"O106": "C105 1.20", "H115": "O107 0.97"}, "bader_charges_e": {"O106": -1.23, "H115": 0.59}, "homo_lumo_gap_eV": {"r²SCAN+rVV10": 6.03, "HSE06-D3(BJ)": 7.2}}, "the bound molecule": {"bonded_neighbours_Å": {"O92": "H93 0.98, Si71 1.63", "H101": "O100 0.98", "O106": "C105 1.23", "H115": "O107 0.99"}, "bader_charges_e": {"O92": -1.46, "H101": 0.67, "O106": -1.26, "H115": 0.63, "sum over the atoms from the gas": 0.03}, "gap_eV": {"r²SCAN+rVV10": 6.02, "HSE06-D3(BJ)": 7.16}, "dipole_e_Å": -0.65}}, "vibrations": {"method": "r²SCAN+rVV10, harmonic, with imaginary wavenumbers written as negative", "moving_atoms": "C4H10O3", "zero_point_energy_less_the_reactants_eV": 0.07, "wavenumbers_per_cm": [3516, 3374, 3351, 3110, 3088, 3066, 3048, 3030, 3014, 3011, 1696, 1495, 1486, 1478, 1454, 1429, 1401, 1379, 1335, 1306, 1251, 1230, 1125, 1118, 1071, 1058, 1003, 950, 891, 878, 835, 747, 741, 678, 661, 639, 566, 475, 357, 286, 260, 239, 210, 146, 125, 116, 89, 74, 63, 59, 27]}, "positions_Å": "Si71 10.29 0.71 14.47; O92 11.25 0.85 15.78; H93 11.45 1.77 16.03; O100 11.15 5.27 15.83; H101 11.86 4.60 15.88; C102 16.42 5.41 15.32; C103 15.15 4.72 15.80; C104 15.14 3.25 15.43; C105 13.85 2.54 15.68; O106 12.78 3.10 15.93; O107 13.95 1.23 15.59; H108 16.43 6.47 15.60; H109 17.31 4.95 15.75; H110 16.51 5.36 14.23; H111 14.27 5.21 15.37; H112 15.05 4.82 16.89; H113 15.35 3.12 14.36; H114 15.94 2.69 15.93; H115 13.05 0.83 15.69"}, "reactions": [{"sort": "condensation of its O–H with the face's O–H group", "equation": "OH* + nPrCOOH → C₄H₇O₂* + H₂O", "reacting_bonds": {"where_the_path's_search_began": "in place of an OH bonded to one Si, with the acid's other O binding", "bonds_to_form": ["H115–O92", "Si71–O106"], "bonds_to_break": ["O107–H115", "Si71–O92"]}, "outcome": "One saddle was found on the path. The product has a lower form, which DFT relaxed from another start, and the way to it wasn't calculated.", "values": [{"quantity": "barrier, from the bound molecule to the highest saddle", "eV": {"r²SCAN+rVV10": 1.1, "HSE06-D3(BJ)": 1.14, "optB88-vdW": 1.14, "rev-vdW-DF2": 1.06, "ωB97M-V": 1.17}, "agreement": "The slab's 5 methods with dispersion span 0.11 eV, or 10% of r²SCAN+rVV10's value."}, {"quantity": "energy of the highest saddle, from the reactants apart", "eV": {"r²SCAN+rVV10": -0.23, "HSE06-D3(BJ)": -0.22, "optB88-vdW": -0.35, "rev-vdW-DF2": -0.18, "ωB97M-V": -0.14}, "agreement": "The slab's 5 methods with dispersion agree on the sign, and span 0.21 eV, or 91% of r²SCAN+rVV10's value."}, {"quantity": "reaction energy with all the products on the surface, from the reactants apart", "eV": {"r²SCAN+rVV10": -0.7, "HSE06-D3(BJ)": -0.73, "optB88-vdW": -0.85, "rev-vdW-DF2": -0.63, "ωB97M-V": -0.69}, "agreement": "The slab's 5 methods with dispersion agree on the sign, and span 0.22 eV, or 31% of r²SCAN+rVV10's value."}, {"quantity": "reaction energy with the by-product in the gas, from the reactants apart", "eV": {"r²SCAN+rVV10": -0.08, "HSE06-D3(BJ)": -0.11, "optB88-vdW": -0.2, "rev-vdW-DF2": -0.03, "ωB97M-V": -0.15}, "agreement": "The slab's 5 methods with dispersion agree on the sign, and span 0.17 eV, about a value near zero."}, {"quantity": "the same, with the product in its settled form", "eV": {"r²SCAN+rVV10": -0.32, "HSE06-D3(BJ)": -0.39, "optB88-vdW": -0.47, "rev-vdW-DF2": -0.32, "ωB97M-V": -0.36}, "agreement": "The slab's 5 methods with dispersion agree on the sign, and span 0.15 eV, or 47% of r²SCAN+rVV10's value."}, {"quantity": "desorption energy of the by-product, which includes the surface's relaxation afterwards, with no barrier searched for", "eV": {"r²SCAN+rVV10": 0.62, "HSE06-D3(BJ)": 0.62, "optB88-vdW": 0.65, "rev-vdW-DF2": 0.61, "ωB97M-V": 0.54}, "agreement": "The slab's 5 methods with dispersion agree on the sign, and span 0.11 eV, or 18% of r²SCAN+rVV10's value."}], "states": [{"state": "the path's start", "is": "a minimum", "energy_eV": -1.17, "lengths_Å": {"H115–O92": 1.77, "Si71–O106": 3.71, "O107–H115": 0.99, "Si71–O92": 1.62}, "bonded_neighbours_Å": {"Si71": "O78 1.61, O65 1.62, O92 1.62, O66 1.64", "O92": "H93 0.98, Si71 1.62", "O106": "C105 1.22", "O107": "H115 0.99, C105 1.35", "H115": "O107 0.99"}, "bader_charges_e": {"Si71": 3.35, "O92": -1.47, "O106": -1.24, "O107": -1.21, "H115": 0.64, "sum over the atoms from the gas": 0.02}, "gap_eV": {"r²SCAN+rVV10": 5.67, "HSE06-D3(BJ)": 6.79}, "dipole_e_Å": -0.66}, {"state": "the saddle", "is": "a saddle", "energy_eV": -0.23, "lengths_Å": {"H115–O92": 1.24, "Si71–O106": 1.83, "O107–H115": 1.15, "Si71–O92": 1.78}, "angles_deg": {"O107–H115–O92": 159, "Si71–O92–H115": 114, "O92–Si71–O106": 85}, "imaginary_wavenumber_per_cm": 165, "bonded_neighbours_Å": {"Si71": "O66 1.67, O65 1.67, O78 1.67, O92 1.78, O106 1.83", "O92": "H93 0.96, H115 1.24, Si71 1.78", "O106": "C105 1.28, Si71 1.83", "O107": "H115 1.15, C105 1.26", "H115": "O107 1.15, O92 1.24"}, "bader_charges_e": {"Si71": 3.36, "O92": -1.36, "O106": -1.37, "O107": -1.21, "H115": 0.66}, "gap_eV": {"r²SCAN+rVV10": 5.42, "HSE06-D3(BJ)": 6.78}, "dipole_e_Å": -0.24}, {"state": "the path's end", "is": "a minimum", "energy_eV": -0.7, "lengths_Å": {"H115–O92": 0.98, "Si71–O106": 1.65, "O107–H115": 1.82, "Si71–O92": 3.59}, "bonded_neighbours_Å": {"Si71": "O78 1.60, O65 1.61, O66 1.62, O106 1.65", "O92": "H93 0.97, H115 0.98", "O106": "C105 1.35, Si71 1.65", "O107": "C105 1.21", "H115": "O92 0.98"}, "bader_charges_e": {"Si71": 3.35, "O92": -1.21, "O106": -1.42, "O107": -1.24, "H115": 0.63}, "gap_eV": {"r²SCAN+rVV10": 5.71, "HSE06-D3(BJ)": 6.82}, "dipole_e_Å": -0.52}, {"state": "the surface after the step", "is": "a minimum", "lengths_Å": {"Si71–O106": 1.65}, "bonded_neighbours_Å": {"Si71": "O78 1.60, O65 1.61, O66 1.63, O106 1.65", "O106": "C105 1.36, Si71 1.65", "O107": "C105 1.20"}, "bader_charges_e": {"Si71": 3.35, "O106": -1.42, "O107": -1.23}, "gap_eV": {"r²SCAN+rVV10": 5.59, "HSE06-D3(BJ)": 6.71}, "band_edges_from_the_vacuum_eV": {"r²SCAN+rVV10": {"highest_filled": -7.34, "lowest_empty": -1.75}, "HSE06-D3(BJ)": {"highest_filled": -8.24, "lowest_empty": -1.53}}, "dipole_e_Å": -0.37}, {"state": "the leaving gas", "is": "a molecule of H₂O", "lengths_Å": {"H115–O92": 0.96}, "bonded_neighbours_Å": {"O92": "H93 0.96, H115 0.96", "H115": "O92 0.96"}, "bader_charges_e": {"O92": -1.13, "H115": 0.57}, "homo_lumo_gap_eV": {"r²SCAN+rVV10": 7.22, "HSE06-D3(BJ)": 7.97}}, {"state": "the settled product", "bonded_neighbours_Å": {"Si71": "O78 1.60, O65 1.60, O66 1.64, O106 1.66", "O106": "C105 1.34, Si71 1.66", "O107": "C105 1.21"}, "bader_charges_e": {"Si71": 3.35, "O106": -1.42, "O107": -1.25}, "gap_eV": {"r²SCAN+rVV10": 5.8, "HSE06-D3(BJ)": 6.97}, "dipole_e_Å": -0.48}], "vibrations_at_its_top": {"method": "r²SCAN+rVV10, harmonic, with imaginary wavenumbers written as negative", "moving_atoms": "C4H9O4Si", "zero_point_energy_less_the_reactants_eV": -0.03, "wavenumbers_per_cm": [3841, 3114, 3104, 3096, 3047, 3029, 3022, 2984, 1811, 1674, 1506, 1490, 1485, 1466, 1441, 1407, 1349, 1315, 1285, 1278, 1250, 1122, 1109, 1080, 1045, 1013, 977, 932, 906, 884, 776, 746, 708, 630, 618, 561, 500, 470, 409, 383, 343, 296, 282, 261, 231, 222, 192, 130, 118, 108, 62, 42, 28, -150]}, "positions_Å": {"the saddle": "O65 10.61 1.73 13.44; O66 10.58 -0.84 13.89; Si71 10.35 0.62 14.65; O78 8.78 1.13 14.87; O92 10.25 -0.09 16.28; H93 9.38 -0.05 16.68; C102 15.57 3.48 15.44; C103 14.16 3.00 15.78; C104 14.14 1.51 16.15; C105 12.76 0.95 16.21; O106 12.04 1.11 15.16; O107 12.35 0.37 17.25; H108 15.58 4.55 15.22; H109 16.27 3.29 16.26; H110 15.95 2.96 14.56; H111 13.50 3.16 14.92; H112 13.76 3.58 16.63; H113 14.67 0.96 15.36; H114 14.65 1.32 17.09; H115 11.27 0.06 16.97", "the surface after the step": "O65 10.72 1.83 13.40; O66 10.52 -0.81 13.88; Si71 10.26 0.70 14.45; O78 8.74 0.99 14.85; C102 14.21 4.12 16.46; C103 13.59 2.93 15.74; C104 13.19 1.80 16.71; C105 12.48 0.75 15.92; O106 11.15 1.00 15.81; O107 13.02 -0.17 15.35; H108 14.45 4.92 15.76; H109 13.56 4.52 17.24; H110 15.14 3.83 16.95; H111 14.29 2.53 15.00; H112 12.70 3.24 15.18; H113 14.08 1.37 17.16; H114 12.54 2.19 17.49"}}, {"sort": "scission of its O–H bond", "equation": "nPrCOOH → C₄H₇O₂* + H*, by O–H scission, opening one of the face's Si–O bonds", "reacting_bonds": {"where_the_path's_search_began": "with the molecule's H brought to an O atom bonded to two Si, and its O to a Si atom bonded to four O, across the bond between those", "bonds_to_form": ["H115–O89", "O106–Si62"], "bonds_to_break": ["O107–H115", "O89–Si62"]}, "outcome": "One saddle was found on the path.", "values": [{"quantity": "barrier, from the bound molecule to the highest saddle", "eV": {"r²SCAN+rVV10": 1.16, "HSE06-D3(BJ)": 1.26, "optB88-vdW": 1.33, "rev-vdW-DF2": 1.33, "ωB97M-V": 1.12}, "agreement": "The slab's 5 methods with dispersion span 0.21 eV, or 18% of r²SCAN+rVV10's value."}, {"quantity": "energy of the highest saddle, from the reactants apart", "eV": {"r²SCAN+rVV10": -0.17, "HSE06-D3(BJ)": -0.1, "optB88-vdW": -0.16, "rev-vdW-DF2": 0.08, "ωB97M-V": -0.19}, "agreement": "The slab's 5 methods with dispersion disagree on the sign, and span 0.27 eV, or 159% of r²SCAN+rVV10's value."}, {"quantity": "reaction energy with all the products on the surface, from the reactants apart", "eV": {"r²SCAN+rVV10": -0.87, "HSE06-D3(BJ)": -0.76, "optB88-vdW": -0.85, "rev-vdW-DF2": -0.55, "ωB97M-V": -0.9}, "agreement": "The slab's 5 methods with dispersion agree on the sign, and span 0.35 eV, or 40% of r²SCAN+rVV10's value."}], "states": [{"state": "the saddle", "is": "a saddle", "energy_eV": -0.17, "lengths_Å": {"H115–O89": 0.98, "O106–Si62": 1.69, "O107–H115": 2.18, "O89–Si62": 1.93}, "angles_deg": {"O107–H115–O89": 125, "Si62–O89–H115": 111, "O89–Si62–O106": 83}, "imaginary_wavenumber_per_cm": 89, "bonded_neighbours_Å": {"Si62": "O56 1.64, O68 1.64, O49 1.67, O106 1.69, O89 1.93", "O89": "H115 0.98, Si75 1.66, Si62 1.93", "O106": "C105 1.32, Si62 1.69", "O107": "C105 1.22", "H115": "O89 0.98"}, "bader_charges_e": {"Si62": 3.37, "O89": -1.53, "O106": -1.43, "O107": -1.26, "H115": 0.66, "sum over the atoms from the gas": -0.18}, "gap_eV": {"r²SCAN+rVV10": 5.46, "HSE06-D3(BJ)": 6.55}, "dipole_e_Å": -0.4}, {"state": "the path's end", "is": "a minimum", "energy_eV": -0.87, "lengths_Å": {"H115–O89": 0.97, "O106–Si62": 1.62, "O107–H115": 4.74, "O89–Si62": 3.23}, "bonded_neighbours_Å": {"Si62": "O56 1.60, O68 1.61, O106 1.62, O49 1.65", "O89": "H115 0.97, Si75 1.61", "O106": "C105 1.37, Si62 1.62", "O107": "C105 1.20", "H115": "O89 0.97"}, "bader_charges_e": {"Si62": 3.35, "O89": -1.52, "O106": -1.45, "O107": -1.23, "H115": 0.66, "sum over the atoms from the gas": -0.16}, "gap_eV": {"r²SCAN+rVV10": 5.73, "HSE06-D3(BJ)": 6.91}, "dipole_e_Å": -0.51}]}], "rates": {"about": "Rates are by transition-state theory, from each named method's energies on r²SCAN+rVV10's structures, with a value for each temperature. The spread is the range of the methods' logarithms. rev-vdW-DF2 and optB88-vdW are close kin, so their agreement shows little. Gases are ideal, with their translation, rigid rotation, symmetry number and spin. Calculated vibrations are r²SCAN+rVV10's harmonic ones, of the whole molecule and of the surface's light atoms that it engages. A small imaginary one counts as real, and any under 50 cm⁻¹ is raised to that. Estimated vibrations come from a rule of ours, which turns a gas's rigid motions into soft vibrations and is fitted to calculated ones, so their prefactors are only typical ones. On 919 calculated states, most of them outside that fit, it misses the free energy's thermal part by 12% on average (about 13-fold in a rate at 280 °C), and by far more with bulky ligands, so it's shifted to match a like calculated state where there is one. Every site is taken to cover 0.2 nm², to match the calculated one, to ignore its neighbours and to trap each molecule that strikes it while it's empty. Desorption follows from that by detailed balance. “At once” marks a constant over kT/h, about 10¹³ s⁻¹, where this theory fails and no spread is given. A reaction's rate is how fast an unreacted site is converted for good, if that were its only reaction. A product can fall back until its by-product leaves, or until a further step uses it up, which is assumed to take a second. Only the time that a site spends unreacted is counted, so a rate can exceed that step's. The rate includes the wait for a molecule, so it can't exceed the collisions, and methods that all reach that limit may still differ on the barrier. Tunnelling, other conformers and a weakly bound molecule's free gliding are left out, so the spread isn't the whole error. These are single steps on an ideal face, and not rates of growth.", "celsius": [150, 250, 350, 450], "gas_pressure_Pa": 10, "log10_collisions_with_a_site_per_second": [4.4, 4.4, 4.4, 4.3], "the_whole_molecule": {"vibrations": "calculated", "entropy_of_adsorption_J_per_mol_K_at_250_C_and_1_bar": -199, "desorption": {"log10_prefactor_per_second_at_250_C": 18.6, "arrhenius_activation_energy_eV_at_250_C": {"r²SCAN+rVV10": 1.23, "rev-vdW-DF2": 1.15, "optB88-vdW": 1.39, "HSE06-D3(BJ)": 1.26, "ωB97M-V": 1.21}, "log10_rate_constant_per_second": {"r²SCAN+rVV10": [3.9, 6.7, 8.6, 10.0], "rev-vdW-DF2": [4.9, 7.5, 9.3, 10.5], "optB88-vdW": [2.1, 5.2, 7.4, 8.9], "HSE06-D3(BJ)": [3.5, 6.4, 8.4, 9.8], "ωB97M-V": [4.1, 6.9, 8.8, 10.1], "spread": [2.8, 2.3, 1.9, 1.6]}}, "log10_share_of_sites_taken_if_it_did_not_react": {"r²SCAN+rVV10": [-0.1, -2.4, -4.3, -5.7], "rev-vdW-DF2": [-0.6, -3.1, -4.9, -6.2], "optB88-vdW": [0.0, -0.9, -3.0, -4.6], "HSE06-D3(BJ)": [-0.1, -2.0, -4.0, -5.4], "ωB97M-V": [-0.2, -2.5, -4.4, -5.8], "spread": [0.6, 2.2, 1.9, 1.6]}}, "reactions": [{"equation": "OH* + nPrCOOH → C₄H₇O₂* + H₂O", "vibrations": "calculated", "over_its_transition_state_from_the_bound_molecule": {"log10_prefactor_per_second_at_250_C": 12.6, "arrhenius_activation_energy_eV_at_250_C": {"r²SCAN+rVV10": 1.03, "rev-vdW-DF2": 0.99, "optB88-vdW": 1.06, "HSE06-D3(BJ)": 1.06, "ωB97M-V": 1.09}, "log10_rate_constant_per_second": {"r²SCAN+rVV10": [0.4, 2.7, 4.3, 5.5], "rev-vdW-DF2": [0.8, 3.1, 4.6, 5.7], "optB88-vdW": [0.0, 2.4, 4.0, 5.2], "HSE06-D3(BJ)": [0.0, 2.4, 4.0, 5.2], "ωB97M-V": [-0.4, 2.1, 3.8, 5.0], "spread": [1.2, 1.0, 0.8, 0.7]}}, "log10_reverse_rate_constant_per_second": {"r²SCAN+rVV10": [6.6, 7.6, 8.2, 8.7], "rev-vdW-DF2": [6.9, 7.8, 8.4, 8.8], "optB88-vdW": [6.3, 7.3, 8.0, 8.5], "HSE06-D3(BJ)": [6.3, 7.3, 8.0, 8.5], "ωB97M-V": [5.8, 6.9, 7.6, 8.2], "spread": [1.1, 0.9, 0.8, 0.6]}, "desorption_of_its_by_product": {"log10_prefactor_per_second_at_250_C": 15.6, "arrhenius_activation_energy_eV_at_250_C": {"r²SCAN+rVV10": 0.53, "rev-vdW-DF2": 0.52, "optB88-vdW": 0.57, "HSE06-D3(BJ)": 0.54, "ωB97M-V": 0.46}, "log10_rate_constant_per_second": {"r²SCAN+rVV10": [9.2, 10.5, 11.3, 11.8], "rev-vdW-DF2": [9.3, 10.6, 11.4, 11.9], "optB88-vdW": [8.8, 10.1, 11.0, 11.6], "HSE06-D3(BJ)": [9.2, 10.4, 11.3, 11.8], "ωB97M-V": [10.1, 11.2, 11.9, 12.4], "spread": [1.3, 1.1, 0.9, 0.8]}}, "log10_chance_that_a_colliding_molecule_reacts_before_it_leaves": {"r²SCAN+rVV10": [-3.5, -4.0, -4.3, -4.5], "rev-vdW-DF2": [-4.1, -4.4, -4.7, -4.8], "optB88-vdW": [-2.1, -2.8, -3.3, -3.7], "HSE06-D3(BJ)": [-3.6, -4.1, -4.3, -4.5], "ωB97M-V": [-4.6, -4.8, -5.0, -5.1], "spread": [2.5, 2.0, 1.7, 1.4]}, "log10_rate_per_site_per_second_if_it_were_the_only_reaction": {"r²SCAN+rVV10": [0.3, 0.4, 0.0, -0.2], "rev-vdW-DF2": [0.2, -0.1, -0.3, -0.5], "optB88-vdW": [0.0, 1.5, 1.0, 0.7], "HSE06-D3(BJ)": [-0.1, 0.3, 0.0, -0.2], "ωB97M-V": [-0.6, -0.5, -0.7, -0.8], "spread": [0.9, 2.0, 1.7, 1.5]}}, {"equation": "nPrCOOH → C₄H₇O₂* + H*, by O–H scission, opening one of the face's Si–O bonds", "note": "By r²SCAN+rVV10 at 150 °C its product mostly falls back, so its rate rests on the assumed further step, and would be higher if that is quicker.", "vibrations": "calculated and estimated", "over_its_transition_state_from_the_bound_molecule": {"log10_prefactor_per_second_at_250_C": 12.6, "log10_rate_constant_per_second": {"r²SCAN+rVV10": [-0.9, 1.7, 3.4, 4.7], "rev-vdW-DF2": [-3.0, 0.0, 2.0, 3.5], "optB88-vdW": [-2.9, 0.0, 2.1, 3.5], "HSE06-D3(BJ)": [-2.1, 0.7, 2.6, 4.0], "ωB97M-V": [-0.4, 2.1, 3.8, 5.0], "spread": [2.6, 2.1, 1.8, 1.5]}}, "log10_rate_per_site_per_second_if_it_were_the_only_reaction": {"r²SCAN+rVV10": [-5.3, -6.6, -7.9, -8.9], "rev-vdW-DF2": [-8.6, -9.7, -10.5, -11.1], "optB88-vdW": [-7.2, -6.8, -8.1, -9.0], "HSE06-D3(BJ)": [-6.9, -7.7, -8.8, -9.6], "ωB97M-V": [-4.7, -6.3, -7.7, -8.7], "spread": [3.9, 3.4, 2.8, 2.4]}}]}, "run_times": ["placing of the adsorbate's starts, by geometry alone: 4 s on 4 vCPUs (Intel Xeon).", "relaxations with a learned potential, and not DFT, 2 runs (115 atoms): 1 to 24 s each on one shared H100.", "anneals by molecular dynamics, and relaxations with a learned potential, and not DFT, 3 runs (112 to 115 atoms): 12 to 64 s each on one shared H100.", "search for poses with the learned potential PET-MAD-S 1.6.0 and D3 (115 atoms): 1,305 s on 16 vCPUs (Intel Xeon).", "r²SCAN+rVV10 relaxation, with the learned potential PET-MAD choosing the steps, 14 runs (101 to 115 atoms): 36 to 190 s each on 16 vCPUs (AMD EPYC, Intel Xeon).", "r²SCAN+rVV10 single point, with a search for lower electronic states, 15 runs (101 to 115 atoms): 43 to 235 s each on 16 vCPUs (AMD EPYC, Intel Xeon).", "r²SCAN+rVV10 relaxation of a molecule in the DFT code, with the learned potential PET-MAD choosing the steps, 2 runs (3 to 14 atoms): 32 to 45 s each on 8 vCPUs (AMD EPYC, Intel Xeon).", "r²SCAN+rVV10 single point of a molecule in the DFT code, with a search for lower electronic states, 2 runs (3 to 14 atoms): 14 to 43 s each on 8 vCPUs (AMD EPYC).", "search for the step's paths with the learned potential PET-MAD and D3(BJ), 2 runs (115 atoms): 3,601 to 6,058 s each on 32 vCPUs (AMD EPYC).", "first guesses at the step's saddles with the learned potential PET-MAD and D3(BJ), 2 runs (115 atoms): 357 to 375 s each on 16 vCPUs (Intel Xeon).", "searches for saddles and their ends with a learned potential, and not DFT, 6 runs (115 atoms): 42 to 440 s each on one shared H100.", "turning groups about their bonds, with no energies, 2 runs: 2 s each on 4 vCPUs (AMD EPYC).", "checks of the proposed structures with the learned potential PET-MAD and D3(BJ), 2 runs (115 atoms): 426 to 2,504 s each on 8 vCPUs (AMD EPYC).", "r²SCAN+rVV10 search for saddles and their ends in the DFT code, with the learned potential PET-MAD choosing the steps, 2 runs (115 atoms): 996 to 4,044 s each on 32 vCPUs (Intel Xeon).", "rev-vdW-DF2 single point of a molecule in the DFT code, with a search for lower electronic states, 2 runs (3 to 14 atoms): 20 to 62 s each on 8 vCPUs (Intel Xeon).", "optB88-vdW single point of a molecule in the DFT code, with a search for lower electronic states, 2 runs (3 to 14 atoms): 17 to 20 s each on 8 vCPUs (AMD EPYC, Intel Xeon).", "HSE06-D3(BJ) single point of a molecule in the DFT code, with a search for lower electronic states, 2 runs (3 to 14 atoms): 20 to 26 s each on 8 vCPUs (AMD EPYC, Intel Xeon).", "ωB97M-V single point of a molecule in the DFT code, with a search for lower electronic states, 2 runs (3 to 14 atoms): 66 to 93 s each on 8 vCPUs (AMD EPYC, Intel Xeon).", "rev-vdW-DF2 single point, with a search for lower electronic states, 3 runs (101 to 115 atoms): 30 to 259 s each on 16 vCPUs (AMD EPYC, Intel Xeon).", "optB88-vdW single point, with a search for lower electronic states, 3 runs (101 to 115 atoms): 28 to 164 s each on 16 vCPUs (AMD EPYC).", "HSE06-D3(BJ) single point, with a search for lower electronic states (101 atoms): 16 s on one H200.", "ωB97M-V single point, with a search for lower electronic states (101 atoms): 32 s on one H200.", "rev-vdW-DF2 single points on 4 structures in the DFT code, with a search for lower electronic states (115 atoms): 252 s on 16 vCPUs (Intel Xeon).", "optB88-vdW single points on 4 structures in the DFT code, with a search for lower electronic states (115 atoms): 236 s on 16 vCPUs (Intel Xeon).", "HSE06-D3(BJ) single points on 4 structures in the DFT code, with a search for lower electronic states (115 atoms): 54 s on one H100.", "ωB97M-V single points on 4 structures in the DFT code, with a search for lower electronic states (115 atoms): 108 s on one H100.", "rev-vdW-DF2 single points on 3 structures in the DFT code, with a search for lower electronic states (115 atoms): 157 s on 16 vCPUs (Intel Xeon).", "optB88-vdW single points on 3 structures in the DFT code, with a search for lower electronic states (115 atoms): 105 s on 16 vCPUs (AMD EPYC).", "HSE06-D3(BJ) single points on 3 structures in the DFT code, with a search for lower electronic states (115 atoms): 620 s on 16 vCPUs (AMD EPYC).", "ωB97M-V single points on 3 structures in the DFT code, with a search for lower electronic states (115 atoms): 4,509 s on 16 vCPUs (Intel Xeon).", "r²SCAN+rVV10 force constants by finite differences in the DFT code, 15 runs (101 to 115 atoms): 136 to 1,471 s each on 16 vCPUs (AMD EPYC, Intel Xeon).", "r²SCAN+rVV10 force constants by finite differences in the DFT code, 2 runs (3 to 14 atoms): 180 to 401 s each on 8 vCPUs (AMD EPYC, Intel Xeon).", "HSE06-D3(BJ) single point, with a search for lower electronic states, 2 runs (112 to 115 atoms): 140 to 293 s each on 16 vCPUs (AMD EPYC, Intel Xeon).", "ωB97M-V single point, with a search for lower electronic states, 2 runs (112 to 115 atoms): 635 to 1,151 s each on 16 vCPUs (Intel Xeon)."]}